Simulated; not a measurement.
{"formula": "SrLuCuS3", "space_group": "Cmcm", "property": "point defect", "of": {"defect": "Lu vacancy"}, "method": {"name": "r²SCAN supercell at one k-point, searched from several starting structures in PBEsol, corrected for its size, and set against HSE06's band edges", "program": "VASP 6.6.1, with our DFT code for the band edges and the permittivity, and pydefect 0.10.1 for the correction"}, "notes": ["Charges from +1 to −3 were calculated, in a supercell of 60 atoms whose images lie 10.0 Å apart. There, at one mean-value k-point, away from Γ, VASP relaxed 25 defect structures with PBEsol, and then, with r²SCAN, the best at each charge that the defect held. A relaxation stops, often at its first step in the second functional, once it is predicted to gain under 4 meV more in the first or 8 meV in the second, and that gain is counted. One that runs out of steps may have up to 50 meV left. The size correction (after Kumagai and Oba) uses a static permittivity of 11.7 to 17.7 by axis.", "At a charge of −1 or above, the vacancy's holes can bond the anions around it in many ways. So further starting structures brought those anions together, or moved one towards the empty site. The most promising new structures, if any, were also relaxed in r²SCAN, and count where it finds them clearly lower. A still lower one isn't ruled out.", "The remaining notes are on the crystal's structure and ground state.", "r²SCAN puts Cu's and Ag's filled d levels too high, so such a compound's gap is typically 0.6 to 1.1 eV too narrow, and can close."], "caution": "Some of these results are doubtful; see the notes after them.", "values": {"host_band_gap_eV": 2.27, "stable_charges": null, "transition_levels": [{"charges": "-2/-3", "above_valence_band_eV": null, "below_conduction_band_eV": null}], "formation_energy_with_fermi_level_at_valence_band_top_eV": {"-2": null, "-3": 4.46}, "formation_energy_with_fermi_level_in_mid_gap_eV": 1.06, "growth_for_these_energies": {"favours_the_defect": "most", "chemical_potentials_from_elements_at_0_K_eV": {"Lu": -6.03}, "in_equilibrium_with": ["elemental S", "solid SrS from the Materials Project", "solid CuS from the Materials Project"]}, "opposite_growth": {"chemical_potentials_from_elements_at_0_K_eV": {"Lu": -4.15}, "in_equilibrium_with": ["elemental Cu", "solid SrS from the Materials Project", "solid SrLu₂S₄ from the Materials Project"], "adds_to_formation_energy_eV": 1.88}}, "structure": {"cell": {"a": 3.889, "b": 12.977, "c": 10.01}, "sites": [["Sr", "4c", 0, 0.2518, 0.25], ["Lu", "4a", 0, 0, 0], ["Cu", "4c", 0, 0.5283, 0.25], ["S", "4c", 0, 0.9256, 0.25], ["S", "8f", 0, 0.3653, 0.5648]], "relaxed_in": "r²SCAN", "starting_structure": "a measured one from the Crystallography Open Database"}, "ground_state": {"method": "r²SCAN", "program": "our DFT code", "energy_above_hull_meV_per_atom": 0, "magnetic_order": "none"}, "notes_on_the_results": {"notes": ["Aligned by the mean electrostatic potential, HSE06's valence-band top lies 0.62 eV below r²SCAN's, and its conduction-band bottom 0.09 eV above r²SCAN's, whose gap is 1.56 eV with the supercell's settings. Unless it is said below, a deep level stays put while those edges move, so its depth changes by that edge's shift.", "The level (−2/−3) isn't settled: at a charge of −2, the search for a trapped hole found only one that has at most a quarter of its orbital on any one atom, and whose depth this method can't give. At a charge of −1 the hole has a wide orbital made of the band's own states, so that hole's energy is counted from the valence-band top, and moves with it from r²SCAN to HSE06. It isn't clear whether one of its orbitals shifts with a band edge from r²SCAN to HSE06, which leaves its acceptor level unsettled.", "At a charge of −3, its 6 nearest S (at first 2.69 Å away) move by up to 0.2 Å outwards, and its 4 nearest Cu (at first 3.19 Å away) move about 0.05 Å inwards. At a charge of −1, with two unpaired electrons and 50% of the atoms' spin on four Cu and two S, its 6 nearest S (at first 2.69 Å away) move by up to 0.2 Å outwards, and its 4 nearest Cu (at first 3.19 Å away) move about 0.1 Å inwards. At a charge of 0, with one unpaired electron and 53% of the atoms' spin on two Cu and two S, its 6 nearest S (at first 2.69 Å away) move by up to 0.2 Å outwards and 0.7 Å inwards, and its 4 nearest Cu (at first 3.19 Å away) move about 0.1 Å inwards, and two S have formed a bond of 2.15 Å. At a charge of +1, one S atom nearby moves 1.9 Å towards the site, and then has 1 S at 2.09 Å and 2 Cu at 2.32 to 2.45 Å.", "At a charge of 0 the defect can capture an electron from the conduction-band bottom, which frees 1.84 eV. Its luminescence isn't settled, since its level (0/−1) turns on whether one of its orbitals moves with a band edge, which is in doubt, so these numbers are only for information. The atoms then move, by 9.4 amu^½ Å in mass-weighted distance, and give 2.71 eV to phonons, which is more than that, so it gives off no light. Of that relaxation, 0.13 eV is the correction for the cell's size, mostly for the ions' polarisation beyond it. The motion and its forces are only those within the cell. By the forces that set off that motion, the phonons' mean energy is 24 meV, and so the Huang–Rhys factor is 112. The two states' parabolas cross 0.07 eV up, which is the classical barrier to capture without light. Any error in HSE06's gap passes into these energies.", "This method gives each carrier all of its band edge's move from r²SCAN to HSE06, or none of it, though a carrier may really take a part. Carriers that several atoms near the defect share are given none, which may leave the calculated state too low at a charge of +1, 0 and −1. So the energy at a charge of +1, 0 or −1 turns on that, and isn't settled. That leaves the list of stable charges and the levels (+1/0), (0/−1) and (−1/−3) unsettled.", "These further numbers aren't settled. A state at a charge of −2 isn't counted, since a carrier might trap itself more deeply. The formation energy in mid-gap is then 0.98 eV, under the conditions of growth that favour the defect most. At a charge of −2 the search for a trapped hole found one that is bound, but only 15% of it lies on its leading atom.", "A separate search, for the crystal's doping limits, found this defect lower at a charge of −2. So which charges are stable isn't settled, nor is any level or energy that this undercuts. With the Fermi level at the conduction-band bottom, Sr on Lu's site and a distant vacancy of Sr together seem to cost less, so there this vacancy may turn into such a pair. Whether a charge more positive than −2 is stable isn't known, since that turns on an energy that this method can't give.", "These numbers aren't settled, and are only for information. The charges that came out stable are +1, 0, −1 and −3.", "With the Fermi level near enough to the conduction-band bottom its energy is below zero, so it would form until it had pushed the Fermi level back.", "The size correction reaches 1.5 eV, so the energy at a charge of −3 is less sure. Each charge's spin was chosen at a k-point that splits degenerate levels, and in PBEsol unless another came close there, so a higher one may be the true one. Only the nearest neighbours are listed, so longer bonds may be left out.", "Separate calculations, on this crystal or similar ones, suggest that, at a charge of −2, the vacancy may have a lower structure than this search found, in which an atom of another element has left its own site for the empty one. So the values that this is estimated to change most aren't given, and others may be off by some tenths of an eV. The other values and notes are for the structures that were found, which may persist behind a barrier that wasn't calculated.", "The remaining notes are on the crystal's structure and ground state.", "An estimate puts this formula's other structure higher. It rests on a stored DFT result in our DFT code's r²SCAN+rVV10, shifted by a fit to the scale of our DFT code's r²SCAN. Only the shift depends on a structure that a learned potential relaxed."], "on_the_method": {"known_error": "This sort of defect wasn't checked systematically, but donors' levels deeper than 0.1 eV were 0.4 eV from measured ones on average, and anion vacancies' 0.6 eV; formation energies were 0.5 eV off for Schottky and Frenkel pairs, nearly all in halides, and a like calculation of neutral oxygen vacancies was 0.8 eV off."}}, "run_times": {"this_property": ["Our DFT code, r²SCAN single point (12 atoms, 48 k-points): 11 s on 4 vCPUs (Intel Xeon).", "Our DFT code, HSE06 single point (12 atoms, 48 k-points): 44 s on 16 vCPUs (AMD EPYC).", "Our DFT code, r²SCAN single point with band energies (12 atoms, 96 k-points, bands at 4 k-points): 18 s on 4 vCPUs (Intel Xeon).", "Our DFT code, r²SCAN DFPT Γ-point phonons, permittivity and Born charges with their ground state (12 atoms, 81 k-points, further k-points of its own for the field's response): 51 s on 16 vCPUs (AMD EPYC).", "pydefect, finite-size charge corrections, 37 runs: 2 to 3 s each on 4 vCPUs, summing to 86 s.", "Its runs, timed or not, include those on the perfect crystal, and any on an element, but not those behind its hull of competing phases."]}}